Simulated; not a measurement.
{"formula": "Tl5V2Cl12", "space_group": "P-1", "property": "altermagnetism and spin splitting", "method": {"name": "r²SCAN+U+rVV10 (U = 1 eV on V)", "program": "dft", "known_error": "Its classing of a given order agreed with a second analysis for all 137 antiferromagnets in our tests, so it is as sure as the calculated order and structure."}, "notes": ["The values leave out spin–orbit coupling.", "The remaining notes are on the crystal's structure and ground state.", "In our tests on five chlorides and bromides, the gap in r²SCAN with a U was up to 1.5 eV too narrow.", "r²SCAN+U+rVV10 can choose the wrong magnetic order, or give one to a crystal that really has none."], "caution": "The crystal's structure or ground state is in some doubt; see the notes after the results.", "values": {"is_altermagnet": false, "largest_spin_moment_within_a_sphere_μB": 1.51}, "structure": {"cell": {"a": 7.502, "b": 7.947, "c": 10.459, "alpha": 76.15, "beta": 78.94, "gamma": 70.4}, "sites": [["Tl", "1a", 0, 0, 0], ["Tl", "2i", 0.1128, 0.1952, 0.4853], ["Tl", "2i", 0.4964, 0.5195, 0.2779], ["V", "2i", 0.4239, 0.1238, 0.1382], ["Cl", "2i", 0.1768, 0.3783, 0.182], ["Cl", "2i", 0.2438, 0.4777, 0.5345], ["Cl", "2i", 0.2237, 0.9424, 0.2378], ["Cl", "2i", 0.3323, 0.1555, 0.9177], ["Cl", "2i", 0.372, 0.7113, 0.9659], ["Cl", "2i", 0.455, 0.919, 0.6646]], "relaxed_in": "r²SCAN+U+rVV10 (U = 1 eV on V)", "starting_structure": "a calculated one from the Alexandria database"}, "ground_state": {"method": "r²SCAN+U+rVV10", "program": "dft", "energy_above_hull_meV_per_atom": 82, "magnetic_order": "antiferromagnetic"}, "notes_on_the_results": {"notes": ["In the calculated order, spins are parallel out to 6.36 Å, and opposed in all of the V–V pairs at 7.50 Å and in none at 7.56 Å. The real crystal's pattern can be another.", "It isn't an altermagnet, since a translation takes one spin's atoms to the other's, which makes the two spins' bands the same at every k-point. None of the orders that were searched is one.", "The remaining notes are on the crystal's structure and ground state.", "The crystal's relaxation moved far from the starting structure.", "The ground state's band edges weren't searched for again with spin–orbit coupling, so its gap with that may be too wide."]}}